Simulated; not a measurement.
{"formula": "Ba2Sc2O5", "space_group": "Pbam", "property": "orbital make-up of the electronic states", "method": {"name": "r²SCAN, with Löwdin's projections of the states", "program": "our DFT code", "known_error": "In our tests on 61 crystals, our DFT code and VASP agreed within 0.05 eV on a centre and 1 point on a share nine times in ten, but another choice of orbitals often changes a share by 10 to 60% of itself, and typically moves a centre by 0.1 eV, or by 0.3 for an early metal's d and 0.7 for a metal's p."}, "notes": ["Our DFT code projects the states on free atoms' orbitals, made orthogonal by Löwdin's method, and our own script averages over energy, so counts and shares are approximate.", "A shell's centre is the mean energy of the middle 80% of its filled states, over all its element's atoms, and its marks are the means around their 10% and 90% points. Its count includes its share of the bonds, so a formally empty shell has one too.", "What a shell has below the lowest energy that is counted, as in the 2s bands of N, O and F, is left out, so its count can be short.", "Energies are from the valence-band top, and states are counted down to −12 eV, or −17 for Ba 5p. A shell may have gaps between its marks, so its centre is a mean and needn't be a level. Weight in a distant band can pull a mark far out, and the centre too.", "The shares of the highest filled and the lowest empty state are means over any states that are degenerate with them. Those within 0.3 eV can differ, since a flatter band nearby can outweigh that state.", "The rest of the states lies in shells that aren't named, such as most elements' outer s, or in no orbital, as between the atoms. Most metals' empty p shells aren't projected on, so their neighbours' counts and shares take in part of that weight.", "The empty d shell of Ba is projected on for the shares, and not for the counts.", "The d shells of Ba and Sc are wide enough to take in part of the neighbours' states, so their weight in the filled states can be too high.", "These states are calculated without spin–orbit coupling, which would split Ba 5p.", "The remaining notes are on the crystal's structure and ground state.", "The gap in r²SCAN is typically 20 to 30% too narrow, by our tests."], "values": {"filled_shells": {"Ba 5p": {"electrons_per_atom": 5.9, "centre_eV": -10.71, "lower_mark_eV": -11.0, "upper_mark_eV": -9.8}, "Sc 3d": {"electrons_per_atom": 1.3, "centre_eV": -2.11, "lower_mark_eV": -3.6, "upper_mark_eV": -1.2}, "O 2p": {"electrons_per_atom": 5.2, "centre_eV": -1.63, "lower_mark_eV": -2.7, "upper_mark_eV": -0.5}}, "shares_within_0.3_eV_of_the_valence_band_top_percent": {"O 2p": 94, "Ba 5d": 3, "Sc 3d": 1, "the rest": 2}, "shares_within_0.3_eV_of_the_conduction_band_bottom_percent": {"Ba 5d": 44, "Sc 3d": 35, "O 2p": 9, "the rest": 12}, "shares_of_the_highest_filled_state_percent": {"O 2p": 94, "Ba 5d": 3, "the rest": 2}, "shares_of_the_lowest_empty_state_percent": {"Ba 5d": 46, "Sc 3d": 37, "O 2p": 6, "the rest": 11}}, "structure": {"cell": {"a": 5.967, "b": 11.801, "c": 3.999}, "sites": [["Ba", "4g", 0.2341, 0.1263, 0], ["Sc", "4h", 0.2365, 0.8674, 0.5], ["O", "2b", 0, 0, 0.5], ["O", "4g", 0.1932, 0.4011, 0], ["O", "4h", 0.0208, 0.7417, 0.5]], "relaxed_in": "r²SCAN", "starting_structure": "a calculated one from the Materials Project"}, "ground_state": {"method": "r²SCAN", "program": "our DFT code", "energy_above_hull_meV_per_atom": 18, "magnetic_order": "none"}, "notes_on_the_results": {"notes": ["The highest energy at which Ba 5p holds most of the states is −10.36 eV, and the next band begins 7.15 eV above that."]}, "run_times": {"this_property": ["Our DFT code, r²SCAN single point with density of states, 2 runs (18 atoms, 105 k-points, 700-point k-mesh for the density of states): 19 to 21 s each on 16 vCPUs (AMD EPYC).", "Of these, the runs added for the analysis of the shells used 5.1 vCPU-minutes.", "Of these, the runs added for the analysis of the band edges used 5.6 vCPU-minutes."]}}